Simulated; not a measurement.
{"film": "hydrogenated amorphous silicon, with 10% H", "gas": "Ne", "method": "Plane-wave PAW DFT in VASP 6.6.1, at Γ, in fixed periodic cells with one neutral molecule or atom of the gas. The learned potential PET-MAD-S 1.6, with D3, proposed the sites and paths, and chose the optimiser's steps. Any structure here was then relaxed on r²SCAN+rVV10's own forces, with a cutoff of 400 eV and VASP's standard PAW datasets for most non-metals. Those settings also gave the vibrations, and leave multiple bonds such as N₂'s about 1% too long. Energies are single points at those structures, with more accurate datasets and a cutoff of 600 eV, in r²SCAN+rVV10, rev-vdW-DF2, PBE0-D3(BJ) and r²SCAN. The last lacks long-range dispersion, and any of them may prefer another site or path than the first's. Spin is assumed to be absent. Energies have no zero-point or thermal term, unless they say so.", "cells": "The film is modelled by 6 periodic cells, with no surface, which were chosen from 20 for a low energy, a wide gap and few dangling bonds. First learned NEP potentials quenched them from the melt at a median of about 20 K/ps and a chosen density, with springs against gas molecules, and the learned PET-MAD-S 1.6 annealed those. r²SCAN, in an earlier build of our DFT code, then aged each by keeping whichever of over 100 local disturbances lowered it, and r²SCAN+rVV10 relaxed it to zero stress. This case tried 5 of them, with their atoms relaxed again in VASP.", "check_against_measurements": "This case has no verdict of its own. r²SCAN+rVV10's medians, with zero-point energy, were compared with measurements by marks that were set beforehand. Plain, melt-quenched amorphous SiO₂ passes, against silica glass. For He, Ne, H₂, O₂, Ar and N₂ the barriers to diffusion are off by 0.11 eV (14%) on average, and the permeabilities, at 200 to 1,000 °C, by a factor of 5. With Kr too, the permeabilities' activation energies are off by 0.16 eV (19%). Ar's barriers are too high, and O₂'s and N₂'s too low. SiO₂ of ordinary density that was built by bond switching is too open: its permeabilities are about 30 times too high, and their activation energies just miss their mark of 25%. A looser set of four barriers to diffusion, whose real films may differ from these cells, is off by 44%, and misses its mark of 35%. He's in amorphous ZrSiO₄ is within 1%, and water's is too low by under 10% in SiO₂ and by about a quarter in porous SiCOH, but H₂'s in hydrogenated carbon is six times too high. Against membranes that probably have pores or defects, with no mark, the activation energies of He and H₂ in SiC:H are six to eight times too high, and in the most methylated SiCOH, He's is about 20% too high and CO₂'s a third of the measured one. So a deposited film may pass a gas far more easily than these cells do.", "known_errors": "These are of the barrier to permeation in r²SCAN+rVV10, with percentages of the values' mean size. A case's cells scatter by 0.42 eV (37%) on average, as a standard deviation, so a median of five is itself rough. In cells of 22 films, nearly all of light elements, eight k-points or single points in a second code (our DFT code) each moved it by under 0.01 eV (under 1%) on average. Relaxing at the final settings moved it by 0.02 eV (1%), mostly through one cell that fell by a fifth. In the learned potential, eight copies of the cell with one molecule lowered it by 0.04 eV (3%) on average, and by up to 0.12 eV, in the 20 that converged. A harder search from another seed gave the same value, to 0.03 eV, in 24 of 28 cells, a lower one in two, a higher one in one, and no path in one. ", "film_alone": {"atoms_in_a_cell": {"H": 12, "Si": 108}, "density_g_per_cm3": 2.16, "median_gap_at_Γ_eV": {"r²SCAN+rVV10": 1.17, "rev-vdW-DF2": 1.01, "PBE0-D3(BJ)": 2.23, "r²SCAN": 1.18}}, "definitions": "A cell's path is the lowest that was found on which the gas can go on without end, in any one direction, through the periodic film. A window is a narrow place between two voids, and a top is a maximum of the energy along a path. The barrier to permeation is the highest top's energy minus the free gas's, and is negative where the whole path lies below that. The barrier to diffusion is that top's energy minus the cell's lowest site's, for a gas that has come to equilibrium among the sites. The gas has to stay whole, with no new covalent bond, though it may bind to a metal's ion, and H₂O, NH₃, HF and H₂ to any cation. Nothing here includes pinholes, cracks, grain boundaries, pores wider than a cell or transport after a reaction, any of which can carry far more in a real film. The potential searched the windows, dropping any hop in which the gas reacts, and it alone shows that a path joins up. DFT converged those of its tops that could be the highest, and their rivals, and then relaxed to both sides of the highest. A ring is a loop of the film's bonds at that top. The gas is followed in straight lines from the top to the minima on both sides, and may cross the smallest ring well before or after the top, which counts only if that ring is still whole. A larger ring is also named if one was found around the gas at the top. A top's lowest vibration is taken for the one along the path, and is left out. The gas's vibrations are harmonic, with the film held. One whose force constant is negative or under 0.05 eV/Å² is listed as soft, and is raised to that wherever it's used. The film's strain energy is that of its atoms as they stand, with the gas taken away, minus the relaxed film's. Two of the film's atoms count as bonded up to 0.33 Å beyond their covalent radii's sum, but not a metal to a metal, Si or Ge, nor two cations that only share an edge. A bond is listed as broken or made only if their distance also changes by more than 0.5 Å.", "cells_with_a_value": 5, "median_barrier_to_permeation_eV": {"r²SCAN+rVV10": 2.09, "rev-vdW-DF2": 2.09, "PBE0-D3(BJ)": 2.16, "r²SCAN": 2.21}, "methods_with_dispersion_agree_on_that": {"on_the_sign": true, "spread_eV": 0.07, "as_a_percent_of_r²SCAN+rVV10's": 3}, "median_barrier_to_diffusion_eV": {"r²SCAN+rVV10": 1.93, "rev-vdW-DF2": 1.86, "PBE0-D3(BJ)": 1.81, "r²SCAN": 1.95}, "r²SCAN+rVV10's_medians_with_the_gas's_zero-point_energy_eV": {"permeation": 2.13, "diffusion": 1.96}, "rough_permeability": {"about": "By transition-state theory at each cell's highest top alone: (kT/h) × (q_top/q_gas) × exp(−E/kT) × L²/(3V) ÷ RT. E is the barrier to permeation with no zero-point energy, L the path's repeat and V the cell's volume. q_top is the partition function of the gas's vibrations there, less the lowest, and q_gas the free ideal gas's in a unit volume, both from the bottoms of their wells. Every method takes r²SCAN+rVV10's vibrations. For a dilute gas, the flux through a film is this times the difference in pressure, divided by the thickness. It leaves out other paths and tops, tunnelling, the film's own motion and any change in the film on heating. It's therefore uncertain by a power of ten at best, and by many where the barrier is high, the film is cold or the cells differ.", "median_log10_of_mol_per_m_s_Pa": {"25 °C": {"r²SCAN+rVV10": -49.9, "rev-vdW-DF2": -50.0, "PBE0-D3(BJ)": -51.2, "r²SCAN": -52.0}, "200 °C": {"r²SCAN+rVV10": -36.7, "rev-vdW-DF2": -36.8, "PBE0-D3(BJ)": -37.6, "r²SCAN": -38.0}, "400 °C": {"r²SCAN+rVV10": -30.0, "rev-vdW-DF2": -30.1, "PBE0-D3(BJ)": -30.6, "r²SCAN": -30.9}}, "r²SCAN+rVV10's_in_each_cell": {"25 °C": [-58.6, -37.6, -51.0, -30.0, -49.9], "200 °C": [-42.0, -28.8, -37.4, -24.0, -36.7], "400 °C": [-33.6, -24.4, -30.5, -21.0, -30.0]}}, "by_cell": {"cell 1": {"search": "The potential tried 74 windows and relaxed 34 hops among 28 sites, in 15,597 force calls. The path repeats after 22.7 Å. DFT was run at 4 of its 10 tops, and at 4 of rival paths.", "highest_top": {"energy_above_the_free_gas_eV": {"r²SCAN+rVV10": 2.63, "rev-vdW-DF2": 2.62, "PBE0-D3(BJ)": 2.7, "r²SCAN": 2.75}, "r²SCAN+rVV10": {"it_is": "a converged saddle", "zero-point_energy_above_the_free_gas's_eV": 0.04, "gas's_wavenumbers_per_cm": [330, 350], "nearest_contacts_Å": "Ne···Si 2.47, Ne···Si 2.50, Ne···Si 2.51, Ne···Si 2.53, Ne···Si 2.55, Ne···Si 2.57", "gas's_Bader_charge": -0.13, "from_its_centre_to_the_untouched_film's_nearest_atom_Å": 2.25, "film's_largest_move_Å": "Si 0.30", "film's_strain_energy_eV": 0.56, "film's_bonds_changed": "none", "film's_atoms_within_4_Å_of_that_centre": "Si 0.98 -0.38 -2.24; Si 0.55 -2.33 -0.71; Si -1.26 2.07 0.65; Si 1.00 1.87 1.38; Si -0.88 -2.03 1.26; Si -2.45 -0.09 0.76; Si 2.08 1.39 -0.68; Si -0.93 2.53 -1.70; Si 1.43 0.16 2.95; Si -0.96 0.77 -3.22; Si 2.96 -2.15 -0.17; Si 0.86 -2.17 3.03; Si 1.29 3.09 -2.04"}}, "barrier_to_diffusion_eV": {"r²SCAN+rVV10": 2.69, "rev-vdW-DF2": 2.6, "PBE0-D3(BJ)": 2.69, "r²SCAN": 2.71}, "the_step_across_that_top_in_r²SCAN+rVV10": {"gas's_move_Å": 4.4, "film's_largest_move_Å": 0.5, "smallest_ring_found_that_the_gas_passes_through": "Si₇", "larger_ring_found_around_the_gas_at_the_top": "Si₉", "top_above_the_minima_on_its_two_sides,_at_the_relaxations'_settings_eV": [2.69, 0.17]}}, "cell 2": {"search": "The potential tried 72 windows and relaxed 20 hops among 19 sites, in 11,906 force calls. The path repeats after 13.0 Å. DFT was run at 2 of its 4 tops, and at 3 of rival paths.", "highest_top": {"energy_above_the_free_gas_eV": {"r²SCAN+rVV10": 1.38, "rev-vdW-DF2": 1.46, "PBE0-D3(BJ)": 1.43, "r²SCAN": 1.48}, "r²SCAN+rVV10": {"it_is": "the highest of a few structures that were relaxed across the path, as no saddle converged near the proposed one", "zero-point_energy_above_the_free_gas's_eV": 0.03, "gas's_wavenumbers_per_cm": [150, 340], "nearest_contacts_Å": "Ne···H 2.11, Ne···Si 2.48, Ne···Si 2.48, Ne···Si 2.87, Ne···Si 2.91, Ne···H 2.98", "gas's_Bader_charge": -0.09, "from_its_centre_to_the_untouched_film's_nearest_atom_Å": 1.47, "film's_largest_move_Å": "H 0.67", "film's_strain_energy_eV": 0.47, "film's_bonds_changed": "none", "film's_atoms_within_4_Å_of_that_centre": "H 1.19 -1.75 -0.05; Si 0.08 2.44 0.44; Si -0.07 -2.46 0.29; Si -1.45 2.12 -1.29; Si 2.32 1.74 -0.25; H 1.86 -0.55 -2.27; Si -2.79 0.09 -1.12; Si -1.69 -2.05 -1.41; Si -0.85 -1.83 2.47; Si -1.67 2.13 2.07; Si 2.29 0.87 -2.43; H -0.86 2.16 -2.66; Si -2.47 -0.06 2.73; H 1.29 1.53 -3.32; H -0.87 0.55 -3.76; H 2.00 -2.85 -1.94"}}, "barrier_to_diffusion_eV": {"r²SCAN+rVV10": 1.3, "rev-vdW-DF2": 1.29, "PBE0-D3(BJ)": 1.26, "r²SCAN": 1.29}, "the_step_across_that_top_in_r²SCAN+rVV10": {"gas's_move_Å": 6.1, "film's_largest_move_Å": 0.5, "smallest_ring_found_that_the_gas_passes_through": "Si₉", "larger_ring_found_around_the_gas_at_the_top": "Si₁₁", "top_above_the_minima_on_its_two_sides,_at_the_relaxations'_settings_eV": [0.76, 1.29]}}, "cell 3": {"search": "The potential tried 74 windows and relaxed 32 hops among 32 sites, in 13,725 force calls. The path repeats after 13.2 Å. DFT was run at 2 of its 5 tops, and at 0 of rival paths.", "highest_top": {"energy_above_the_free_gas_eV": {"r²SCAN+rVV10": 2.16, "rev-vdW-DF2": 2.21, "PBE0-D3(BJ)": 2.25, "r²SCAN": 2.26}, "r²SCAN+rVV10": {"it_is": "the highest of a few structures that were relaxed across the path, as no saddle converged near the proposed one", "zero-point_energy_above_the_free_gas's_eV": 0.04, "gas's_wavenumbers_per_cm": [250, 360], "nearest_contacts_Å": "Ne···H 2.02, Ne···Si 2.49, Ne···Si 2.56, Ne···Si 2.58, Ne···Si 2.62, Ne···Si 2.74", "gas's_Bader_charge": -0.11, "from_its_centre_to_the_untouched_film's_nearest_atom_Å": 1.15, "film's_largest_move_Å": "H 0.89", "film's_strain_energy_eV": 0.73, "film's_bonds_changed": "none", "film's_atoms_within_4_Å_of_that_centre": "H 1.83 0.85 0.17; Si 2.44 -0.50 -0.07; Si -1.15 0.91 -2.10; Si -2.16 -0.98 -1.03; Si -0.40 -0.13 2.59; Si -2.31 -0.61 1.34; Si 1.58 -1.42 2.05; Si 0.24 2.64 -1.44; H 1.70 2.35 -1.46; Si 1.99 -1.09 -2.44; Si 0.10 2.17 2.53; Si -0.42 3.39 0.64; Si -0.82 -2.96 -1.68; Si 0.16 -0.05 -3.73; H -0.71 -2.18 -2.97"}}, "barrier_to_diffusion_eV": {"r²SCAN+rVV10": 2.3, "rev-vdW-DF2": 2.32, "PBE0-D3(BJ)": 2.33, "r²SCAN": 2.32}, "the_step_across_that_top_in_r²SCAN+rVV10": {"gas's_move_Å": 6.7, "film's_largest_move_Å": 0.8, "smallest_ring_found_that_the_gas_passes_through": "Si₈", "top_above_the_minima_on_its_two_sides,_at_the_relaxations'_settings_eV": [0.1, 2.3]}}, "cell 4": {"search": "The potential tried 71 windows and relaxed 12 hops among 23 sites, in 5,792 force calls. The path repeats after 13.6 Å. DFT was run at 1 of its 4 tops, and at 0 of rival paths.", "highest_top": {"energy_above_the_free_gas_eV": {"r²SCAN+rVV10": 0.93, "rev-vdW-DF2": 1.0, "PBE0-D3(BJ)": 0.96, "r²SCAN": 1.03}, "r²SCAN+rVV10": {"it_is": "a converged saddle", "zero-point_energy_above_the_free_gas's_eV": 0.03, "gas's_wavenumbers_per_cm": [170, 280], "nearest_contacts_Å": "Ne···H 2.00, Ne···H 2.03, Ne···H 2.14, Ne···H 2.76, Ne···Si 2.81, Ne···Si 2.84", "gas's_Bader_charge": -0.06, "from_its_centre_to_the_untouched_film's_nearest_atom_Å": 1.38, "film's_largest_move_Å": "H 0.66", "film's_strain_energy_eV": 0.45, "film's_bonds_changed": "none", "film's_atoms_within_4_Å_of_that_centre": "H -1.00 -1.37 1.07; H 1.32 -0.80 -1.31; H 0.30 1.69 -1.26; H 0.78 -2.64 -0.23; Si -0.13 2.79 -0.35; Si -1.03 -0.91 2.48; Si 1.68 -0.20 -2.61; Si 0.73 2.48 1.88; H -2.51 0.30 -2.17; Si -1.20 1.44 2.76; Si -2.50 3.04 -0.36; Si 2.91 1.31 2.41"}}, "barrier_to_diffusion_eV": {"r²SCAN+rVV10": 0.98, "rev-vdW-DF2": 0.97, "PBE0-D3(BJ)": 0.93, "r²SCAN": 0.98}, "the_step_across_that_top_in_r²SCAN+rVV10": {"gas's_move_Å": 5.7, "film's_largest_move_Å": 0.1, "smallest_ring_found_that_the_gas_passes_through": "Si₁₃", "larger_ring_found_around_the_gas_at_the_top": "Si₁₆", "top_above_the_minima_on_its_two_sides,_at_the_relaxations'_settings_eV": [0.98, 0.92]}}, "cell 5": {"search": "The potential tried 74 windows and relaxed 38 hops among 38 sites, in 18,878 force calls. The path repeats after 13.1 Å. DFT was run at 2 of its 6 tops, and at 2 of rival paths.", "highest_top": {"energy_above_the_free_gas_eV": {"r²SCAN+rVV10": 2.09, "rev-vdW-DF2": 2.09, "PBE0-D3(BJ)": 2.16, "r²SCAN": 2.21}, "r²SCAN+rVV10": {"it_is": "a converged saddle", "zero-point_energy_above_the_free_gas's_eV": 0.04, "gas's_wavenumbers_per_cm": [300, 360], "nearest_contacts_Å": "Ne···Si 2.47, Ne···Si 2.52, Ne···Si 2.54, Ne···Si 2.58, Ne···Si 2.58, Ne···Si 2.69", "gas's_Bader_charge": -0.11, "from_its_centre_to_the_untouched_film's_nearest_atom_Å": 2.29, "film's_largest_move_Å": "Si 0.20", "film's_strain_energy_eV": 0.42, "film's_bonds_changed": "none", "film's_atoms_within_4_Å_of_that_centre": "Si 1.98 1.17 -0.90; Si -2.38 -0.83 -0.19; Si -1.43 -0.71 1.98; Si 2.06 0.59 1.43; Si -0.85 -1.43 -1.98; Si -0.24 1.33 2.33; Si 0.54 0.38 -2.68; Si -2.94 1.48 -0.27; Si 0.65 -3.07 -1.09; Si 0.02 -2.50 2.38; Si 2.13 -1.54 2.54; Si -2.07 2.67 1.58; Si 1.51 3.45 -0.60"}}, "barrier_to_diffusion_eV": {"r²SCAN+rVV10": 1.93, "rev-vdW-DF2": 1.86, "PBE0-D3(BJ)": 1.81, "r²SCAN": 1.95}, "the_step_across_that_top_in_r²SCAN+rVV10": {"gas's_move_Å": 6.1, "film's_largest_move_Å": 0.3, "smallest_ring_found_that_the_gas_passes_through": "Si₈", "top_above_the_minima_on_its_two_sides,_at_the_relaxations'_settings_eV": [0.58, 1.56]}}}, "run_times": ["r²SCAN+rVV10 relaxation and vibrations of the free gas, in VASP (1 atoms): 50 s on 16 vCPUs (AMD EPYC).", "single points in r²SCAN+rVV10, then rev-vdW-DF2, then r²SCAN, then PBE0-D3(BJ), in VASP, 16 runs (1 to 121 atoms): 209 to 4,076 s each on 16 vCPUs (AMD EPYC, Intel Xeon).", "r²SCAN+rVV10 relaxation of the film alone, in VASP, 8 runs (120 atoms): 241 to 515 s each on 16 vCPUs (AMD EPYC, Intel Xeon).", "the search for sites and paths with the learned potential PET-MAD-S 1.6, 5 runs (121 atoms): 649 to 1,893 s each on 16 vCPUs (AMD EPYC, Intel Xeon).", "r²SCAN+rVV10 relaxation of the gas at a site, in VASP, 15 runs (121 atoms): 199 to 930 s each on 16 vCPUs (AMD EPYC, Intel Xeon).", "r²SCAN+rVV10 search for the saddle at a top, in VASP, 20 runs (121 atoms): 457 to 2,181 s each on 16 vCPUs (AMD EPYC, Intel Xeon).", "r²SCAN+rVV10 relaxations from both sides of the highest top, in VASP, 5 runs (121 atoms): 1,731 to 3,128 s each on 16 vCPUs (AMD EPYC, Intel Xeon).", "single points in r²SCAN+rVV10, in VASP, 10 runs (120 atoms): 348 to 667 s each on 16 vCPUs (AMD EPYC, Intel Xeon).", "r²SCAN+rVV10 vibrations of the gas in the held film, in VASP, 10 runs (121 atoms): 508 to 1,147 s each on 16 vCPUs (AMD EPYC, Intel Xeon)."]}